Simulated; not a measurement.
{"formula": "Rh2Ge", "space_group": "Pnma", "property": "electron–phonon coupling and superconductivity", "method": {"name": "Harmonic phonons and their coupling to the electrons by linear response in r²SCAN, without spin–orbit coupling, and then the isotropic Eliashberg equations, with an assumed μ* of 0.13, the conventional value (arXiv:cond-mat/9604124), which we take at the phonons' root mean square energy", "program": "dft", "known_error": "In our tests on 39 superconductors it gave 0.3 to 5.5 times the measured transition temperature, and typically 1.3 times, on 20 its λ was typically 1.5 times the value inferred from experiment, and a few metals that hardly superconduct, or don't, got transitions of up to 12 K."}, "notes": ["The mesh of phonons stands for a supercell 11 Å wide. The electrons' smearing of 0.4 eV, with which the phonons were calculated, can hide a weak charge-density wave. For the sums over the Fermi surface, the phonons and their coupling were interpolated onto a much denser mesh.", "With an eighth of the points on the mesh for the Fermi surface, λ comes out within 1%, and the transition within 0.1 K. The full mesh's density of states is within 3% of the converged one. The phonons' own mesh wasn't refined. At q = (0, 0, 0.5), q = (0, 0.5, 0.5), q = (0.5, 0, 0.5) and q = (0.5, 0.5, 0.5) in the reciprocal axes of the cell that is given, where a distortion would double the primitive cell, the phonons are merely interpolated, so an instability there could be missed.", "Our own script gets the gap at 0 K, which is Δ and not 2Δ, from the isotropic transition by Mitrović's fit, the coherence length from that gap, and the penetration depth from λ and the plasma energy, as means over directions for a crystal without defects."], "structure": {"cell": {"a": 5.496, "b": 4.009, "c": 7.574}, "sites": [["Rh", "4c", 0.0301, 0.25, 0.2034], ["Rh", "4c", 0.1617, 0.25, 0.5695], ["Ge", "4c", 0.2151, 0.25, 0.8951]], "relaxed_in": "r²SCAN", "starting_structure": "a measured one from the Crystallography Open Database"}, "values": {"electron_phonon_coupling_lambda": 0.48, "lambda_by_the_element_that_moves": {"Rh": 0.35, "Ge": 0.13}, "three_lowest_branches_share_of_lambda_percent": 16, "most_strongly_coupled_share_of_the_zone_that_gives_half_of_lambda_percent": 47, "superconducting_temperature_K": 0.96, "superconducting_temperature_at_other_mu_star_K": {"0.10": 1.7, "0.16": 0.46}, "superconducting_temperature_anisotropic_K": 1.1, "superconducting_temperature_by_mcmillans_formula_K": 1.1, "superconducting_temperature_by_allen_and_dynes_formula_K": 1.1, "superconducting_gap_meV": 0.15, "gap_spread_percent": 33, "london_penetration_depth_nm": 80, "coherence_length_nm": 240, "sommerfeld_coefficient_with_phonon_enhancement_mJ_per_K2_per_mol_of_formula_units": 8.5, "states_of_both_spins_at_fermi_level_per_eV_per_atom": 0.81, "plasma_energy_eV": 3.0, "root_mean_square_fermi_speed_1e6_m_per_s": 0.24, "coupling_weighted_logarithmic_mean_phonon_energy_meV": 16, "coupling_weighted_root_mean_square_phonon_energy_meV": 18, "lambda_times_mean_square_phonon_energy_meV2": 150, "phonon_energy_below_which_half_of_lambda_lies_meV": 16, "highest_phonon_energy_meV": 32}, "ground_state": {"method": "r²SCAN", "program": "dft", "energy_above_hull_meV_per_atom": 0, "magnetic_order": "none"}, "notes_on_the_results": {"notes": ["The anisotropic transition temperature is from equations that let the gap vary over the Fermi surface, and follow the density of states away from the Fermi level. At a quarter of that temperature, the middle 90% of the states at the Fermi level have gaps of 0.13 to 0.19 meV, a spread of 33% of their mean."]}, "run_times": {"this_property": ["r²SCAN single point, 2 runs (12 atoms): 12 s (48 k-points) and 39 s (540 k-points) on 4 vCPUs (Intel Xeon).", "r²SCAN relaxation (12 atoms, 240 k-points, 2 steps): 5 s on 16 vCPUs (AMD EPYC).", "r²SCAN DFPT electron–phonon coupling with its ground state, Boltzmann resistivity and Eliashberg equations (12 atoms, 216 k-points, 8-point q-mesh, 4,096-point fine k- and q-mesh): 88 min on 60 vCPUs (Intel Xeon).", "Together these used 88 vCPU-hours."]}}